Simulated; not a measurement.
{"formula": "MgF2", "space_group": "P4_2/mnm", "property": "a dopant's or impurity's charge states, levels and formation energy", "of": {"defect": "interstitial N"}, "series": ["Guests between the atoms in MgF2 (P4_2/mnm)", "N between the atoms in different crystals"], "results": {"r²SCAN": {"method": {"name": "r²SCAN supercell at one k-point, searched from several starting structures in PBEsol, corrected for its size, and set against HSE06's band edges", "program": "VASP 6.6.1 for the supercells and the alignment of the band edges, and our DFT code for the host's permittivities, gap in HSE06 and competing phases, with our own scripts for the search, the relaxations and the size correction", "known_error": "As it's run here, against 10 measured levels of interstitials (all in Si or Ge), this method was 0.08 eV off on average, or 7% of the gap (18% at worst), where guessing mid-gap is 27% off. Any that it didn't find in the gap (2) count as at its edge. That passed our mark. The tests of the method as it's run here weren't blind: the calculation, and our rules for which values count, were refined after results on those cases had been seen, though nothing was fitted to them. Formation energies were checked only for 8 interstitial 3d metals in Si, and were 0.43 eV (16%) from measured ones on average, and mostly too low.", "formation_energies": "They are VASP's, and aren't shifted to our DFT code's, since no repeat in that code gave one. Only one of the host's elements is set by our DFT code's formation energy of the host. VASP's PAW files here are lighter, and on 247 binary compounds such files' formation energies differed from our DFT code's by 2% on average, but by up to 0.6 eV an ion in oxides."}, "values": {"stable_charges": null, "transition_levels": null, "formation_energy_with_fermi_level_at_valence_band_top_eV": null, "formation_energy_with_fermi_level_in_mid_gap_eV": null}}, "HSE06": {"method": {"name": "HSE06 supercell at one k-point, with the atoms relaxed from where r²SCAN left them after a search in PBEsol, and also from where the other hybrid did, and corrected for its size", "program": "Our DFT code, after the semilocal runs in VASP 6.6.1, with our own scripts for the search, the relaxations and the size correction", "known_error": "As it's run here, against 9 measured levels of interstitials (all in Si or Ge), this method was 0.13 eV off on average, or 12% of the gap (28% at worst), where guessing mid-gap is 26% off. Any that it didn't find in the gap (2) count as at its edge. That missed our pass mark, since it lacked over a fifth of the levels. It gave no value for 1 more. The tests of the method as it's run here weren't blind: the calculation, and our rules for which values count, were refined after results on those cases had been seen, though nothing was fitted to them."}, "values": {"stable_charges": null, "transition_levels": null}}, "DD-RSH-CAM": {"method": {"name": "DD-RSH-CAM supercell at one k-point, with the atoms relaxed from where r²SCAN left them after a search in PBEsol, and also from where the other hybrid did, and corrected for its size", "program": "Our DFT code, after the semilocal runs in VASP 6.6.1, with our own scripts for the search, the relaxations and the size correction", "known_error": "As it's run here, against 9 measured levels of interstitials (all in Si or Ge), this method was 0.23 eV off on average, or 20% of the gap (54% at worst), and mostly too high, where guessing mid-gap is 26% off. Any that it didn't find in the gap (2) count as at its edge. That missed our pass mark, since it lacked over a fifth of the levels. It gave no value for 1 more. The tests of the method as it's run here weren't blind: the calculation, and our rules for which values count, were refined after results on those cases had been seen, though nothing was fitted to them."}, "values": {"stable_charges": null, "transition_levels": null}}}, "explaining_quantities": {"about": "These are for the first supercell, and the charges that came out stable, except those whose energy is only an estimate. Each functional relaxes from the last one's structure, and stops once it's predicted to gain under 8 meV more (16 in r²SCAN, after its first step), so distances may be a few hundredths of an Å off its own minimum, or still the last one's. One k-point can split bonds that should be equal, by as much as 6% for a soft centre in a narrow gap, and so a splitting of that size doesn't show a real distortion. A guest's move off its site may be false too. Orbitals are Kohn–Sham ones at the supercell's one k-point, which misses the band edges, and count from that functional's own valence-band top with no correction for the cell's charge, so they aren't transition levels. The nearest atoms needn't all be bonded.", "host_band_edges_on_r²SCAN's_structure_with_the_mean_potentials_aligned": {"r²SCAN": {"valence_band_top_eV": 0.0, "conduction_band_bottom_eV": 8.05}, "HSE06": {"valence_band_top_eV": -1.13, "conduction_band_bottom_eV": 8.34}}, "r²SCAN": {"moments_and_shares": "within VASP's atomic spheres", "by_charge": {"+3": {"is_settled": false, "no_atom_moved_in_this_functional": true, "nearest_atoms_Å": {"F": [1.39, 1.42, 1.43, 2.38]}, "largest_move_of_a_host_atom_Å": 2.0, "the_cell's_moment_μB": 0, "highest_filled_orbital": {"eV": -0.14, "percent_on_the_guest": 0}, "lowest_empty_orbital": {"eV": 5.05, "percent_on_the_guest": 52}}, "+2": {"is_settled": false, "nearest_atoms_Å": {"F": [1.4, 1.43, 2.19, 2.46]}, "largest_move_of_a_host_atom_Å": 1.9, "the_cell's_moment_μB": 1, "moment_on_the_guest_μB": 0.61, "highest_filled_orbital": {"eV": 0.66}, "lowest_empty_orbital": {"eV": 3.71, "percent_on_the_guest": 70}}, "+1": {"is_settled": false, "no_atom_moved_in_this_functional": true, "nearest_atoms_Å": {"F": [1.39, 2.34, 2.37], "Mg": [2.3]}, "largest_move_of_a_host_atom_Å": 0.56, "the_cell's_moment_μB": 2, "moment_on_the_guest_μB": 1.21, "highest_filled_orbital": {"eV": -0.04, "percent_on_the_guest": 36}, "lowest_empty_orbital": {"eV": 3.19, "percent_on_the_guest": 71}}, "0": {"is_settled": false, "no_atom_moved_in_this_functional": true, "nearest_atoms_Å": {"F": [1.46, 2.57], "Mg": [2.04, 2.07]}, "largest_move_of_a_host_atom_Å": 1.01, "the_cell's_moment_μB": 1, "moment_on_the_guest_μB": 0.6, "highest_filled_orbital": {"eV": 2.75, "percent_on_the_guest": 66}, "lowest_empty_orbital": {"eV": 5.33, "percent_on_the_guest": 78}}, "-1": {"is_settled": false, "no_atom_moved_in_this_functional": true, "nearest_atoms_Å": {"F": [1.58], "Mg": [1.99, 2.03, 2.02]}, "largest_move_of_a_host_atom_Å": 1.57, "the_cell's_moment_μB": 0, "highest_filled_orbital": {"eV": 4.27, "percent_on_the_guest": 72}, "lowest_empty_orbital": {"eV": 8.34, "percent_on_the_guest": 56}}, "-2": {"is_settled": false, "no_atom_moved_in_this_functional": true, "nearest_atoms_Å": {"Mg": [1.95, 1.98, 1.98], "F": [2.58]}, "largest_move_of_a_host_atom_Å": 2.44, "the_cell's_moment_μB": 1, "moment_on_the_guest_μB": 0.57, "highest_filled_orbital": {"eV": 4.97, "percent_on_the_guest": 78}, "lowest_empty_orbital": {"eV": 7.51, "percent_on_the_guest": 80}}, "-3": {"is_settled": false, "no_atom_moved_in_this_functional": true, "nearest_atoms_Å": {"Mg": [2.04, 2.07, 2.09, 2.15, 2.25], "F": [2.54]}, "largest_move_of_a_host_atom_Å": 1.12, "the_cell's_moment_μB": 0, "highest_filled_orbital": {"eV": 5.33, "percent_on_the_guest": 75}, "lowest_empty_orbital": {"eV": 8.92, "percent_on_the_guest": 3}}}}, "HSE06": {"moments_and_shares": "Hirshfeld's and Voronoi's, in our DFT code", "by_charge": {"+3": {"is_settled": false, "nearest_atoms_Å": {"F": [1.35, 1.37, 1.37, 2.43]}, "largest_move_of_a_host_atom_Å": 2.0, "the_cell's_moment_μB": 0, "highest_filled_orbital": {"eV": -0.14, "percent_on_the_guest": 0}, "lowest_empty_orbital": {"eV": 8.35, "percent_on_the_guest": 42}}, "+2": {"is_settled": false, "nearest_atoms_Å": {"F": [1.35, 1.37, 2.26, 2.45]}, "largest_move_of_a_host_atom_Å": 1.9, "the_cell's_moment_μB": 1, "moment_on_the_guest_μB": 0.71, "highest_filled_orbital": {"eV": 0.94, "percent_on_the_guest": 38}, "lowest_empty_orbital": {"eV": 5.61, "percent_on_the_guest": 70}}, "+1": {"is_settled": false, "nearest_atoms_Å": {"F": [1.33, 2.38, 2.43], "Mg": [2.33]}, "largest_move_of_a_host_atom_Å": 0.56, "the_cell's_moment_μB": 2, "moment_on_the_guest_μB": 1.49, "highest_filled_orbital": {"eV": 0.12, "percent_on_the_guest": 44}, "lowest_empty_orbital": {"eV": 5.08, "percent_on_the_guest": 71}}, "0": {"is_settled": false, "nearest_atoms_Å": {"F": [1.44, 2.56], "Mg": [2.05, 2.07]}, "largest_move_of_a_host_atom_Å": 0.99, "the_cell's_moment_μB": 1, "moment_on_the_guest_μB": 0.79, "highest_filled_orbital": {"eV": 3.03, "percent_on_the_guest": 68}, "lowest_empty_orbital": {"eV": 7.08, "percent_on_the_guest": 76}}, "-1": {"is_settled": false, "nearest_atoms_Å": {"F": [1.56], "Mg": [1.99, 2.02, 2.03]}, "largest_move_of_a_host_atom_Å": 1.56, "the_cell's_moment_μB": 0, "highest_filled_orbital": {"eV": 4.58, "percent_on_the_guest": 72}, "lowest_empty_orbital": {"eV": 10.19, "percent_on_the_guest": 14}}, "-2": {"is_settled": false, "nearest_atoms_Å": {"Mg": [1.95, 1.97, 1.98], "F": [2.62]}, "largest_move_of_a_host_atom_Å": 2.47, "the_cell's_moment_μB": 1, "moment_on_the_guest_μB": 0.81, "highest_filled_orbital": {"eV": 5.28, "percent_on_the_guest": 76}, "lowest_empty_orbital": {"eV": 9.05, "percent_on_the_guest": 71}}, "-3": {"is_settled": false, "nearest_atoms_Å": {"Mg": [2.03, 2.06, 2.08, 2.14, 2.24]}, "largest_move_of_a_host_atom_Å": 1.12, "the_cell's_moment_μB": 0, "highest_filled_orbital": {"eV": 5.69, "percent_on_the_guest": 72}, "lowest_empty_orbital": {"eV": 10.33, "percent_on_the_guest": 1}}}}, "DD-RSH-CAM": {"moments_and_shares": "Hirshfeld's and Voronoi's, in our DFT code", "by_charge": {"+3": {"is_settled": false, "nearest_atoms_Å": {"F": [1.31, 1.32, 1.32, 2.43]}, "largest_move_of_a_host_atom_Å": 2.01, "the_cell's_moment_μB": 0, "highest_filled_orbital": {"eV": 0.12, "percent_on_the_guest": 39}, "lowest_empty_orbital": {"eV": 14.4, "percent_on_the_guest": 4}}, "+2": {"is_settled": false, "nearest_atoms_Å": {"F": [1.31, 1.32, 2.35, 2.45]}, "largest_move_of_a_host_atom_Å": 1.92, "the_cell's_moment_μB": 1, "moment_on_the_guest_μB": 0.75, "highest_filled_orbital": {"eV": 1.03, "percent_on_the_guest": 36}, "lowest_empty_orbital": {"eV": 11.6, "percent_on_the_guest": 72}}, "+1": {"is_settled": false, "nearest_atoms_Å": {"F": [1.29, 2.4, 2.44], "Mg": [2.33]}, "largest_move_of_a_host_atom_Å": 0.57, "the_cell's_moment_μB": 2, "moment_on_the_guest_μB": 1.55, "highest_filled_orbital": {"eV": 0.24, "percent_on_the_guest": 47}, "lowest_empty_orbital": {"eV": 10.93, "percent_on_the_guest": 71}}, "0": {"is_settled": false, "nearest_atoms_Å": {"F": [1.39, 2.57], "Mg": [2.04, 2.06]}, "largest_move_of_a_host_atom_Å": 0.95, "the_cell's_moment_μB": 1, "moment_on_the_guest_μB": 0.81, "highest_filled_orbital": {"eV": 3.99, "percent_on_the_guest": 69}, "lowest_empty_orbital": {"eV": 12.98, "percent_on_the_guest": 72}}, "-1": {"is_settled": false, "nearest_atoms_Å": {"F": [1.53], "Mg": [1.99, 2.02, 2.02]}, "largest_move_of_a_host_atom_Å": 1.54, "the_cell's_moment_μB": 0, "highest_filled_orbital": {"eV": 5.6, "percent_on_the_guest": 73}, "lowest_empty_orbital": {"eV": 15.0, "percent_on_the_guest": 1}}, "-2": {"is_settled": false, "nearest_atoms_Å": {"Mg": [1.96, 1.98, 1.98], "F": [2.69]}, "largest_move_of_a_host_atom_Å": 2.59, "the_cell's_moment_μB": 1, "moment_on_the_guest_μB": 0.82, "highest_filled_orbital": {"eV": 6.6, "percent_on_the_guest": 77}, "lowest_empty_orbital": {"eV": 14.5, "percent_on_the_guest": 60}}, "-3": {"is_settled": false, "nearest_atoms_Å": {"Mg": [2.03, 2.06, 2.07, 2.07, 2.15], "F": [2.51]}, "largest_move_of_a_host_atom_Å": 1.16, "the_cell's_moment_μB": 0, "highest_filled_orbital": {"eV": 7.06, "percent_on_the_guest": 73}, "lowest_empty_orbital": {"eV": 15.08, "percent_on_the_guest": 1}}}}}, "structure": {"host": {"relaxed_in": "r²SCAN", "relaxed_by": "our DFT code", "cell": {"a": 4.619, "c": 3.045}, "sites": [["Mg", "2a", 0, 0, 0], ["F", "4f", 0.303, 0.303, 0]], "starting_structure": "a measured one from the Crystallography Open Database"}, "defect_in_r²SCAN": {"supercell_vectors_Å": [[9.239, 0.0, -3.045], [0.0, 4.619, -9.134], [4.619, 9.239, 0.0]], "the_16_nearest_atoms_from_the_guest_by_charge_Å": {"+3, not settled": [["F", 0.69, -1.21, 0.0], ["F", 0.6, 0.69, -1.08], ["F", 0.61, 0.69, 1.1], ["F", -1.77, 1.58, 0.04], ["F", -1.97, -0.89, 1.46], ["F", -1.99, -0.86, -1.48], ["Mg", -3.06, -0.02, 0.0], ["Mg", -0.89, 2.52, -1.51], ["Mg", -0.84, 2.57, 1.49], ["Mg", -0.86, -2.44, -1.69], ["Mg", -0.8, -2.49, 1.66], ["F", 0.25, 3.17, -0.03], ["F", 2.77, -0.85, 1.51], ["F", 2.76, -0.85, -1.55], ["F", 0.27, -1.43, 2.97], ["F", 0.26, -1.41, -3.0]], "+2, not settled": [["F", -0.71, -1.21, 0.06], ["F", -0.47, 0.57, -1.22], ["F", -0.46, 0.88, 1.96], ["F", 1.78, -0.94, -1.41], ["Mg", 2.55, -0.12, 0.19], ["F", 1.99, 1.64, 0.15], ["F", 1.72, -0.95, 1.71], ["F", -2.66, 1.39, 0.22], ["Mg", 0.78, -0.17, -2.95], ["F", -0.73, 3.12, 0.17], ["Mg", 0.64, -0.05, 3.21], ["Mg", -1.84, 2.4, -1.28], ["F", -0.71, -1.49, -2.84], ["Mg", -1.69, 2.32, 1.74], ["Mg", -1.8, -2.47, -1.48], ["F", -3.03, -0.95, -1.32]], "+1, not settled": [["F", 0.83, 0.84, -0.74], ["Mg", 1.75, -0.67, 1.34], ["F", 0.25, -1.98, 1.22], ["F", -1.79, 1.08, 1.12], ["Mg", -0.99, 2.16, -0.39], ["F", -2.14, -1.34, -0.33], ["F", 0.18, -1.82, -1.86], ["F", -1.67, 0.99, -1.83], ["F", 0.64, 0.39, 2.64], ["Mg", 1.73, -0.6, -2.07], ["F", 2.43, -1.32, -0.37], ["Mg", -0.78, -2.78, -0.34], ["F", 0.13, 2.74, 1.11], ["F", 2.89, 0.92, 1.14], ["Mg", -0.76, 1.86, 2.67], ["Mg", -3.12, -0.44, 1.16]], "0, not settled": [["F", 1.0, 0.64, -0.85], ["Mg", -1.29, 1.54, -0.35], ["Mg", 1.3, -1.0, 1.26], ["F", -2.15, 0.64, 1.25], ["Mg", 1.42, -0.98, -1.99], ["F", -0.21, 2.39, 1.15], ["F", -0.11, -2.38, 1.23], ["F", 0.34, 0.02, 2.74], ["F", 2.17, -1.79, -0.36], ["F", -2.01, 0.56, -1.93], ["F", -0.12, -2.24, -1.87], ["F", 2.66, 0.48, 1.19], ["F", -2.44, -1.76, -0.34], ["F", -0.29, 2.48, -1.87], ["Mg", -1.06, 1.44, 2.68], ["Mg", -1.06, -3.16, -0.34]], "-1, not settled": [["F", 0.94, -1.26, 0.02], ["Mg", -1.42, -1.4, 0.01], ["Mg", 0.94, 0.95, 1.52], ["Mg", 0.95, 0.95, -1.51], ["F", 1.91, 1.93, 0.01], ["F", -0.45, 2.37, -1.55], ["F", -0.45, 2.38, 1.56], ["F", -2.39, -0.55, -1.58], ["F", -2.4, -0.55, 1.58], ["F", -0.58, -2.44, -1.58], ["F", -0.58, -2.44, 1.6], ["F", 2.49, -0.32, -1.62], ["F", 2.49, -0.32, 1.65], ["F", 0.05, 0.01, -3.09], ["F", 0.04, 0.0, 3.1], ["F", -2.74, 1.8, 0.0]], "-2, not settled": [["Mg", -1.21, -1.54, 0.01], ["Mg", 1.03, 0.81, -1.49], ["Mg", 0.99, 0.85, 1.5], ["F", 1.32, -2.21, 0.09], ["F", 2.03, 1.84, 0.0], ["F", -0.29, 2.32, -1.62], ["F", -0.35, 2.35, 1.62], ["F", -2.33, -0.67, 1.58], ["F", -2.33, -0.7, -1.6], ["F", 2.52, -0.52, -1.57], ["F", 2.53, -0.47, 1.6], ["F", -0.47, -2.57, -1.62], ["F", -2.62, 1.61, -0.05], ["F", -0.55, -2.58, 1.65], ["F", 0.15, -0.1, -3.11], ["F", 0.12, -0.09, 3.11]], "-3, not settled": [["Mg", -2.01, -0.24, -0.25], ["Mg", 2.04, -0.17, -0.26], ["Mg", 0.01, 1.73, 1.17], ["Mg", 0.09, -1.92, 0.96], ["Mg", -0.02, 1.64, -1.54], ["F", -1.57, 1.98, -0.31], ["F", 1.89, 1.04, 1.52], ["F", 1.44, -2.17, -0.48], ["F", -1.74, -1.54, 1.45], ["F", 1.71, 0.83, -2.0], ["F", -1.46, -1.43, -1.97], ["F", 0.94, 2.93, -0.25], ["F", -0.87, 1.05, 2.86], ["Mg", 0.11, -2.66, -1.83], ["F", 0.9, -1.57, 2.77], ["F", -3.16, 0.62, 1.28]]}}}, "notes": {"on all the methods": ["Charges from +3 to −3 were calculated, in a supercell of 78 atoms whose images lie 9.7 Å apart. There, at one mean-value k-point, away from Γ, VASP relaxed 32 defect structures with PBEsol, and then, with r²SCAN, the best at each charge that the defect held. A relaxation stops, often at its first step in the second functional, once it is predicted to gain under 4 meV more in the first or 8 meV in the second (16 after its first step), and that gain is counted. One that runs out of steps may have up to 50 meV left. The size correction (after Kumagai and Oba) uses a static permittivity of 4.6 to 5.4 by axis.", "Only its likeliest places were calculated, so a lower one may have been missed.", "A guest that takes a host atom's site, and leaves that atom between the others, can count as this defect too, but the search often misses such forms. The values aren't compared with those of the two as separate defects, which may cost less.", "At a charge of −1 and −2 it has in effect taken one F's site in the first supercell, so the atom without a site is the host's.", "Only the nearest neighbours are listed, so longer bonds may be left out.", "Every value leaves out spin–orbit coupling, which in r²SCAN hardly changes the host's gap.", "The host was relaxed with its symmetry kept. On a coarser k-mesh that both codes took, VASP's gap with the supercell's PAW files differs from our DFT code's in HSE06 by −0.035 eV (−0.4%), and in DD-RSH-CAM by −0.087 eV (−0.6%). The conduction-band bottom is set by our DFT code's gap, so depths below it from VASP's cells would change by as much against VASP's own.", "DD-RSH-CAM's share of exact exchange comes from the electronic permittivity in r²SCAN, and wasn't made self-consistent. Fitted to the screening in the random-phase approximation on r²SCAN's bands, its inverse range is 1.53 Å⁻¹.", "The search can miss a lower structure. In the quickest 59 settled defects of a random sample, twelve further random starting structures at each charge that they held lowered the least energy at some Fermi level by over 0.1 eV in 8, in r²SCAN's first supercell, and by up to 1.3 eV (26% of that gap). This record's search had no such random structures.", "To scale any error here, 0.1 eV is 1.1% of this crystal's gap in HSE06. The tests and other runs of ours that the methods' notes cite mostly used earlier builds of the programs."], "on r²SCAN": ["The band edges are HSE06's, by our DFT code, 9.5 eV apart, with the top placed by VASP. Aligned by the mean electrostatic potential, HSE06's valence-band top lies 1.13 eV below r²SCAN's, and its conduction-band bottom 0.29 eV above r²SCAN's, whose gap is 8.05 eV with the supercell's settings. Unless it is said below, a deep level stays put while those edges move, so its depth changes by that edge's shift.", "The defect's levels aren't settled, since at a charge of −3 a rearrangement reached the far half of the cell. Started from the same rearrangement, the perfect supercell gains nothing that matters in PBEsol, so the rearrangement is the defect's own, and reaches too far for this cell.", "The study goes on without counting those runs of the defect, so none of the numbers below is settled. As the Fermi level rises through the gap, the defect's charge goes from +3 to +2, then +1, then 0, then −1, then −2, then −3. (+3/+2) lies 0.97 eV above the valence-band top and 8.50 eV below the conduction-band bottom. (+2/+1) lies 1.84 eV above the valence-band top and 7.62 eV below the conduction-band bottom. (+1/0) lies 3.41 eV above the valence-band top and 6.06 eV below the conduction-band bottom. (0/−1) lies 5.85 eV above the valence-band top and 3.61 eV below the conduction-band bottom. (−1/−2) lies 7.17 eV above the valence-band top and 2.29 eV below the conduction-band bottom. (−2/−3) lies 9.41 eV above the valence-band top and 0.06 eV below the conduction-band bottom.", "At a charge of −3, it has 5 Mg at 2.04 to 2.25 Å, and one F atom has moved 1.1 Å away from it. At a charge of −2, with one unpaired electron and 90% of the atoms' spin on one N, it has 3 Mg at 1.95 to 1.98 Å, and one F atom has moved 2.4 Å away from it. At a charge of −1, it has 1 F at 1.58 Å, and one F atom has moved 1.6 Å away from it. At a charge of 0, with one unpaired electron and 84% of the atoms' spin on one N, it has 1 F at 1.46 Å, and one F atom has moved 1.0 Å away from it. At a charge of +1, with two unpaired electrons and 78% of the atoms' spin on one N, it has 1 F at 1.39 Å.", "Formation energy, not settled: 7.88 eV with the Fermi level in mid-gap (1.66 eV at the valence-band top and 1.92 eV at the conduction-band bottom), under the conditions of growth that favour the defect most, with a chemical potential, counted from the element at 0 K, of −1.03 eV for N, in equilibrium with N₂ gas at 1000 K and 1 bar.", "At a charge of −1 the defect can capture a hole from the valence-band top, which frees 5.85 eV. Its luminescence isn't settled, since its levels aren't, so these numbers are only for information. The atoms then move, by 5.4 amu^½ Å in mass-weighted distance, and give 2.11 eV to phonons, so the emission peaks at 3.74 eV. Of that relaxation, 0.67 eV is the correction for the cell's size, mostly for the ions' polarisation beyond it. The motion and its forces are only those within the cell. By the forces that set off that motion, the phonons' mean energy is 60 meV, and so the Huang–Rhys factor is 35. That makes the band 0.84 eV wide at half its height in the cold, and 0.93 eV at 300 K. The two states' parabolas cross 1.7 eV up, which is the classical barrier to capture without light. Any error in HSE06's gap passes into these energies.", "At a charge of −3 at least one starting structure didn't settle, or moved atoms too far out for this cell, and is left out. That near the conduction-band bottom, and at so high a charge, (−2/−3) may not lie in the gap at all, given the error of the correction for the cell's size. The search stops at a charge of +3, though the defect may have more electrons to lose. So a level may be missing, and the formation energy too high where the Fermi level is low.", "These further numbers aren't settled. Another state at a charge of −3 isn't counted, since a rearrangement reached the far half of the cell. If it is counted, then by r²SCAN's own states, at +3, +2, +1, 0, −1, −2 and −3, (−2/−3) lies 0.58 eV below the conduction-band bottom.", "The chemical potentials rest on energies at 0 K in r²SCAN, by our DFT code, of the elements, the host and any competing phases, each relaxed within its symmetry and searched for lower magnetic states in small cells. Those phases were picked from lists of known and predicted crystals by earlier calculations and learned potentials' estimates, so one may have been missed. Unmeasured cells that seem to be only the host with a little of the guest weren't counted."], "on HSE06": ["The defect's levels aren't settled, since at a charge of −3 a rearrangement reached the far half of the cell. Started from the same rearrangement, the perfect supercell gains nothing that matters in PBEsol, so the rearrangement is the defect's own, and reaches too far for this cell. The study goes on without counting those runs of the defect, so none of the numbers below is settled.", "Our DFT code then relaxed the perfect cell and nine of the defect's structures in HSE06, on the same lattice. The perfect cell's atoms hardly moved. The valence-band top and the gap of 9.47 eV are HSE06's by our DFT code for the crystal's own cell, whose atoms were relaxed likewise, but on a k-mesh and with its symmetry kept. That hardly changed the gap.", "At each structure's end our DFT code searched for a lower electronic state, with the net spin free. The atoms were held in that search, so it can miss a state that is lower only once they have moved. For the states that count it found none more than 0.03 eV lower.", "At a charge of −2 the defect was also relaxed from the structure and spin that it has in DD-RSH-CAM, which gave no clearly lower state that it holds tightly.", "As the Fermi level rises through the gap, the defect's charge goes from +3 to +2, then +1, then 0, then −1, then −2, then −3. (+3/+2) lies 1.36 eV above the valence-band top and 8.11 eV below the conduction-band bottom. (+2/+1) lies 2.13 eV above the valence-band top and 7.33 eV below the conduction-band bottom. (+1/0) lies 3.41 eV above the valence-band top and 6.05 eV below the conduction-band bottom. (0/−1) lies 5.87 eV above the valence-band top and 3.60 eV below the conduction-band bottom. (−1/−2) lies 7.32 eV above the valence-band top and 2.15 eV below the conduction-band bottom. (−2/−3) lies 9.28 eV above the valence-band top and 0.19 eV below the conduction-band bottom.", "Counting from the valence-band top, the study from r²SCAN's energies, in the same gap, has (+3/+2) at 0.97 eV; (+2/+1) at 1.84 eV; (+1/0) at 3.41 eV; (0/−1) at 5.85 eV; (−1/−2) at 7.17 eV; (−2/−3) at 9.41 eV.", "At a charge of −3, it has 5 Mg at 2.03 to 2.24 Å, and one F atom has moved 1.1 Å away from it. At a charge of −2, with one unpaired electron and 80% of the atoms' spin on one N, it has 3 Mg at 1.95 to 1.98 Å, and one F atom has moved 2.5 Å away from it. At a charge of −1, it has 1 F at 1.56 Å, and one F atom has moved 1.6 Å away from it. At a charge of 0, with one unpaired electron and 79% of the atoms' spin on one N, it has 1 F at 1.44 Å, and one F atom has moved 1.0 Å away from it. At a charge of +1, with two unpaired electrons and 75% of the atoms' spin on one N, it has 1 F at 1.33 Å.", "The defect's own relaxation in HSE06 gained 0.12 eV at +3, 0.08 eV at +2, 0.06 eV at +1, 0.02 eV at 0, 0.01 eV at −1, 0.01 eV at −2 and 0.02 eV at −3.", "At a charge of −1 the defect can capture a hole from the valence-band top, which frees 5.87 eV. Its luminescence isn't settled, since its levels aren't, so these numbers are only for information. The atoms then move, by 5.4 amu^½ Å in mass-weighted distance, and give 2.18 eV to phonons, so the emission peaks at 3.69 eV. Of that relaxation, 0.67 eV is the correction for the cell's size, mostly for the ions' polarisation beyond it. The motion and its forces are only those within the cell. By the forces that set off that motion, the phonons' mean energy is 65 meV, and so the Huang–Rhys factor is 34. That makes the band 0.88 eV wide at half its height in the cold, and 0.96 eV at 300 K. The two states' parabolas cross 1.6 eV up, which is the classical barrier to capture without light. Any error in HSE06's gap passes into these energies.", "At a charge of −3 at least one starting structure didn't settle, or moved atoms too far out for this cell, and is left out. That near the conduction-band bottom, and at so high a charge, (−2/−3) may not lie in the gap at all, given the error of the correction for the cell's size. The search stops at a charge of +3, though the defect may have more electrons to lose. So a level may be missing where the Fermi level is low.", "These further numbers aren't settled. Another state at a charge of −3 isn't counted, since a rearrangement reached the far half of the cell before the hybrid's own relaxation. If it is counted, then by HSE06's own states, at +3, +2, +1, 0, −1, −2 and −3, (−2/−3) lies 0.65 eV below the conduction-band bottom."], "on DD-RSH-CAM": ["The defect's levels aren't settled, since at a charge of −3 a rearrangement reached the far half of the cell. Started from the same rearrangement, the perfect supercell gains nothing that matters in PBEsol, so the rearrangement is the defect's own, and reaches too far for this cell. The study goes on without counting those runs of the defect, so none of the numbers below is settled.", "Our DFT code then relaxed the perfect cell and nine of the defect's structures in DD-RSH-CAM, on the same lattice. The perfect cell's atoms moved by up to 0.01 Å, which gained 0.03 eV, and the defect's structures were given the same moves beforehand. The valence-band top and the gap of 14.21 eV are DD-RSH-CAM's by our DFT code for the crystal's own cell, whose atoms were relaxed likewise, but on a k-mesh and with its symmetry kept. That widened the gap by 0.01 eV. DD-RSH-CAM's share of exact exchange falls from 100% at short range to 51% at long range, which is the inverse of the crystal's electronic permittivity, and is half way between at 0.3 Å.", "At each structure's end our DFT code searched for a lower electronic state, with the net spin free. The atoms were held in that search, so it can miss a state that is lower only once they have moved. For the states that count it found none more than 0.03 eV lower.", "At a charge of −2 the defect was also relaxed from the structure and spin that it has in HSE06, which gave no clearly lower state that it holds tightly.", "As the Fermi level rises through the gap, the defect's charge goes from +3 to +2, then +1, then 0, then −1, then −2, then −3. (+3/+2) lies 4.49 eV above the valence-band top and 9.72 eV below the conduction-band bottom. (+2/+1) lies 5.30 eV above the valence-band top and 8.91 eV below the conduction-band bottom. (+1/0) lies 6.82 eV above the valence-band top and 7.40 eV below the conduction-band bottom. (0/−1) lies 9.55 eV above the valence-band top and 4.67 eV below the conduction-band bottom. (−1/−2) lies 10.46 eV above the valence-band top and 3.75 eV below the conduction-band bottom. (−2/−3) lies 13.08 eV above the valence-band top and 1.14 eV below the conduction-band bottom.", "Counting from the valence-band top, the study from r²SCAN's energies, in HSE06's gap of 9.5 eV, has (+3/+2) at 0.97 eV; (+2/+1) at 1.84 eV; (+1/0) at 3.41 eV; (0/−1) at 5.85 eV; (−1/−2) at 7.17 eV; (−2/−3) at 9.41 eV. That puts (+3/+2) 8.50 eV, (+2/+1) 7.62 eV, (+1/0) 6.06 eV, (0/−1) 3.61 eV, (−1/−2) 2.29 eV and (−2/−3) 0.06 eV below HSE06's conduction-band bottom.", "At a charge of −3, it has 5 Mg at 2.03 to 2.15 Å, and one F atom has moved 1.2 Å away from it. At a charge of −2, with one unpaired electron and 82% of the atoms' spin on one N, it has 3 Mg at 1.97 Å, and one F atom has moved 2.6 Å away from it. At a charge of −1, it has 1 F at 1.53 Å, and one F atom has moved 1.5 Å away from it. At a charge of 0, with one unpaired electron and 81% of the atoms' spin on one N, it has 1 F at 1.39 Å, and one F atom has moved 1.0 Å away from it. At a charge of +1, with two unpaired electrons and 78% of the atoms' spin on one N, it has 1 F at 1.29 Å.", "The defect's own relaxation in DD-RSH-CAM gained 0.67 eV at +3, 0.45 eV at +2, 0.21 eV at +1, 0.10 eV at 0, 0.04 eV at −1, 0.12 eV at −2 and 0.20 eV at −3.", "At a charge of +1 the defect can capture an electron from the conduction-band bottom, which frees 7.40 eV. Its luminescence isn't settled, since its levels aren't, so these numbers are only for information. The atoms then move, by 4.0 amu^½ Å in mass-weighted distance, and give 2.95 eV to phonons, so the emission peaks at 4.45 eV. Of that relaxation, 0.69 eV is the correction for the cell's size, mostly for the ions' polarisation beyond it. The motion and its forces are only those within the cell. By the forces that set off that motion, the phonons' mean energy is 73 meV, and so the Huang–Rhys factor is 41. That makes the band 1.09 eV wide at half its height in the cold, and 1.16 eV at 300 K. The two states' parabolas cross 1.7 eV up, which is the classical barrier to capture without light. Any error in DD-RSH-CAM's gap passes into these energies.", "At a charge of −3 at least one starting structure didn't settle, or moved atoms too far out for this cell, and is left out. The search stops at a charge of +3, though the defect may have more electrons to lose. So a level may be missing where the Fermi level is low.", "These further numbers aren't settled. Another state at a charge of −3 isn't counted, since a rearrangement reached the far half of the cell before the hybrid's own relaxation. If it is counted, then by DD-RSH-CAM's own states, at +3, +2, +1, 0, −1, −2 and −3, (−2/−3) lies 2.02 eV below the conduction-band bottom."]}, "run_times": ["HSE06 single point, with a search for lower states, in our DFT code, 2 runs (78 to 79 atoms): 225 to 387 s each on 8 vCPUs (AMD EPYC).", "HSE06 relaxation, with a search for lower states, in our DFT code, 11 runs (78 to 79 atoms): 119 to 1,817 s each on 8 vCPUs (AMD EPYC, Intel Xeon).", "HSE06 band edges of the host in our DFT code (6 atoms): 5 s on 16 vCPUs (AMD EPYC).", "HSE06 relaxation of the host's own cell in our DFT code (6 atoms): 10 s on 8 vCPUs (AMD EPYC).", "HSE06 band edges of the host in our DFT code (6 atoms): 11 s on 8 vCPUs (AMD EPYC).", "DD-RSH-CAM single point, with a search for lower states, in our DFT code, 2 runs (78 to 79 atoms): 546 to 1,403 s each on 8 vCPUs (AMD EPYC, Intel Xeon).", "DD-RSH-CAM relaxation, with a search for lower states, in our DFT code, 10 runs (78 to 79 atoms): 270 to 4,309 s each on 8 vCPUs (AMD EPYC, Intel Xeon).", "DD-RSH-CAM band edges of the host in our DFT code (6 atoms): 10 s on 16 vCPUs (AMD EPYC).", "DD-RSH-CAM relaxation of the host's own cell in our DFT code (6 atoms): 80 s on 8 vCPUs (Intel Xeon).", "DD-RSH-CAM band edges of the host in our DFT code (6 atoms): 14 s on 8 vCPUs (AMD EPYC)."]}